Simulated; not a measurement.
{"film": "amorphous Ga–Zn oxide (Ga:Zn = 5:1)", "defect": "one N in place of an O", "series": "N atoms in place of O in amorphous Ga–Zn oxide (Ga:Zn = 5:1), from site to site", "method": "Plane-wave PAW DFT in our DFT code, at the one k-point (¼, ¼, ¼) and at the film's own fixed lattice. r²SCAN found the structures, with the middle of a smooth cutoff at 330 eV in the searches and then at 540 eV. HSE06, DD-PBE0 and HISS are single points at those structures, at 510 eV. DD-PBE0 has 1/ε∞ = 0.309 of exact exchange, by the film's calculated ε∞, and HISS is a double range-separated hybrid. An even number of electrons was relaxed without spin, and then tested for a lower magnetic state in r²SCAN, but not in the hybrids. \"HSE06, relaxed\" is no single point, but has each structure converged again in HSE06. At each charge DFT relaxed starting structures about the site. Where a first round of those gave a form of the wanted sort, with an even number of electrons, a learned potential proposed more. The lowest form of that sort was taken, which needn't be the lowest in the cell. Where hops were searched, it then settled, step by step, into any lower minimum that it reaches with its charge kept, either over less than 0.2 eV or, if that minimum is no hop away, by a way no higher than its lowest hop. The film wasn't annealed about it. At −1 it's the ion N³⁻ at the chosen O's site, or within 2.5 Å of it. At 0 that N has one hole, and at +1 it's bonded to a neighbouring O, wherever the two then lie. A lone N with two holes, or one that is bonded to several O, wasn't searched. A single hole counts as trapped if two atoms have at least 0.45 of its spin in r²SCAN, by Hirshfeld's moments. r²SCAN tends to spread a hole, and to distort the film too little about it. It may find none where a hybrid would, and the hybrids' single points may bind one too weakly. That, or a missed form, would make the correlation energy U too low. A formation energy has the Fermi level at the same method's conduction edge, counts N from ½N₂ and O from ½O₂ at rest, and has Kumagai and Oba's correction for a charge's images. A level (q/q′) is the Fermi level at which those charges' lowest forms tie. Unless they say otherwise, levels are counted from the same method's conduction edge in the perfect cell, with its atoms at rest, so a positive one is in the band. The valence edge is that cell's highest filled level, and a level under it means that the holes would rather be in the band. Two charges' forms may lie at different places, and what is calculated from both then includes the energy of that move. The edges are from a 2×2×2 mesh through Γ. Electrons that spread over more than a quarter of the atoms are the band's, and give no value. Atoms' charges and spins, lengths and harmonic wavenumbers are r²SCAN's, the last with all but the defect's own atoms held. A free energy adds the ideal gases, those atoms' modes and an O₂'s spin states, less the chosen O's three modes for each O of the film that those atoms include or replace, and no other change in the film's vibrations or edges. To see whether the glass itself had relaxed, each of r²SCAN's forms was undone and relaxed, which can miss a gain. A form one hop away wasn't, and may include one. It's the end of a hop that was recorded, and others may end lower. In, Ga and Zn count as bonded to O, F or N within 2.65, 2.35 and 2.5 Å, and to Cl within 0.35 more. Two anions are bonded within 2.1 Å, or 2.3 with Cl. A metal's count of O leaves out an added O₂. Its bond to O is broken or made if it passes that length by 0.15 Å on both sides. Coordinates are in Å from the middle of the defect's anions, or from the O that has most of a lone hole, as are a form's distances to the chosen site and to other forms. The film's change leaves out any atom that is added or taken out, with its bonds.", "film's_making": "The film is modelled by 8 cubic, periodic and stoichiometric cells of 174 atoms, with no surface and no hydrogen of their own. A learned potential cooled each from a melt, at 10 K/ps from 1,900 to 700 K, at no pressure. r²SCAN relaxed the cells to zero pressure, though a cube keeps a shear stress of about 1 GPa, and aged them: it put a vacancy (neutral, and +2) or a proton at each O, or a hydride beside each metal atom, relaxed, undid that and relaxed again, and kept any form that was over 0.04 eV lower with no O–O or metal–metal bond. A wider search can still find lower ones. A sputtered or ALD film isn't made so, and its structure may differ.", "known_errors": "At 30 sites of ten such defects in three compositions, r²SCAN's search was repeated with up to twice the starts and other random shakes. Of their 55 forms, 51 kept their energy within 0.05 eV. The other four differed by 0.3 to 0.5 eV (20 to 35% of r²SCAN's mean gap), two each way, so a search can miss a lower form. In cells four times as large, relaxed again in r²SCAN at the lower cutoff and with no new search, 55 formation energies moved by 0.13 eV, and 39 levels by 0.12 (root mean squares; both about 9% of that gap). Those of charged added O, of two holes and of two trapped electrons moved by up to 0.5. At the same structures, 16 r²SCAN levels differed in VASP by 0.04 eV, and 47 formation energies by 0.08 (root mean squares; 3 and 6% of that gap). From each method's conduction edge, 27 two-electron levels of added O, and of N, F or Cl in an O's place, lay on average 0.60 eV higher in r²SCAN than in the RPA with G₀W₀'s edge, and 0.42 higher in HSE06 (20 and 14% of G₀W₀'s gap). DD-PBE0's and HISS's differed from the RPA's by 2 and 4% of it (root mean squares).", "lab_check": "No energy or level of this defect in an amorphous film was compared with a measurement, so those and their trends with composition are unchecked. In crystals, the enthalpies of making Zn₃N₂, GaN and InN from their metals' oxides and N₂, with O₂ given off, were compared with measured ones, at 298 K and with r²SCAN's harmonic modes. HSE06's were 8% too low (0.39 eV for each N; a root mean square), which misses our bar of 0.2 eV, DD-PBE0's 8%, r²SCAN's 6% and HISS's 3%. HSE06's changes between metals were off by 22% of the measured changes, within our bar of 50%. In crystalline ZnO, the (0/−1) level's depth under the conduction edge was compared with a measured optical threshold. HSE06's was 45% too shallow (0.95 eV), which misses our bar of 0.3 eV, r²SCAN's 72%, DD-PBE0's 30% and HISS's 27%, though a threshold can overstate a level's depth. There HSE06 puts most of the neutral form's hole on N, as is observed. The level's change between oxides is unchecked. HSE06's gap of amorphous InGaZnO₄ is 21% under measured ones, and DD-PBE0's and HISS's are 8 to 9% over.", "cell": {"atoms": "Ga60 Zn12 O102", "side_Å": 12.83, "film's_density_g/cm³": 5.2}, "site": "cell 3, site 145 (Ga3), an O that was chosen at random, apart from its cell's others", "that_O_in_the_perfect_film": {"its_metals_(and_how_many_O_each_has)": "Ga at 1.82 Å (4 O), Ga at 1.84 Å (4 O), Ga at 1.95 Å (5 O)", "Bader_charge_e": -1.33, "electron's_potential_energy_over_the_mean_at_O_eV": -0.14, "atoms_within_3.5_Å_of_it_xyz": "O 0.00 0.00 0.00; Ga -0.02 -0.98 -1.53; Ga -0.96 0.60 1.45; Ga 1.69 0.85 -0.47; O 1.86 -0.71 -1.66; O 0.76 2.20 -1.47; O 1.87 1.64 1.27; O -1.10 2.40 1.07; O 0.13 0.02 2.87; O -0.90 -0.13 -2.84; O 2.56 -0.96 1.37; O -2.64 -0.12 1.61; Ga 1.95 0.25 2.50; O -0.30 -2.81 -1.53; O -1.16 -2.79 1.35; Ga -0.49 3.37 -0.53"}, "cell's_gap_eV": {"r²SCAN": 2.12, "HSE06": 3.35, "DD-PBE0": 4.66, "HISS": 4.3, "HSE06, relaxed": 3.4}, "calculated_static_permittivity_in_the_correction": 11.0, "charges": [{"charge": "+1", "starting_structures": "42, of which 3 shared their charge with a band, or had no bond to hold it", "it_is": "N bonded to an O", "bonds": ["O–N at 1.481 Å"], "its_anions": [{"atom": "O", "its_metals_(and_how_many_O_each_has)": "Zn at 1.93 Å (4 O), Zn at 2.21 Å (4 O)", "Bader_charge_e": -0.85}, {"atom": "N", "its_metals_(and_how_many_O_each_has)": "Ga at 1.92 Å (3 O), Ga at 1.95 Å (5 O), Ga at 2.06 Å (4 O)", "Bader_charge_e": -0.93}], "from_the_chosen_site_Å": 0.9, "film's_change": {"furthest_move": "O by 2.11 Å", "move_over_0.5_Å": "8 O, 3 Ga and 2 Zn", "bonds_broken": "4 Ga–O and 2 Zn–O", "bonds_made": "6 Ga–O and 2 Zn–O"}, "atoms_within_3.5_Å_xyz": "O -0.59 -0.02 -0.44; N 0.59 0.02 0.44; Ga -0.13 0.85 2.02; Ga 1.56 -1.68 0.40; Zn -0.60 1.33 -1.82; Ga 2.26 0.99 -0.28; Zn -2.65 -0.13 0.37; O -1.78 -0.01 2.16; O 1.25 2.25 -1.28; O -0.39 2.56 1.42; O 0.64 -2.73 -0.97; O 2.73 -0.71 -0.96; O -0.10 -2.63 1.64; O 2.54 1.64 1.55; O -3.14 1.01 -1.10; O 2.58 -1.14 2.06", "its_own_atoms'_wavenumbers_cm⁻¹": [866, 729, 573, 464, 344, 261], "highest_filled_Kohn–Sham_level,_where_it's_over_the_valence_edge_and_lies_at_the_defect,_from_the_conduction_edge_eV": {"r²SCAN": -1.69, "HSE06": -2.79, "DD-PBE0": -4.05, "HISS": -3.7, "HSE06, relaxed": -2.74}, "formation_energy_eV": {"r²SCAN": 4.7, "HSE06": 4.93, "DD-PBE0": 5.61, "HISS": 5.76, "HSE06, relaxed": 4.94}, "of_which_the_images'_correction_in_r²SCAN_eV": 0.09, "to_add_for_a_free_energy_eV": {"against": "1 bar of N₂ and 0.2 bar of O₂"}}, {"charge": "0", "starting_structures": "7, of which 1 shared their charge with a band, or had no bond to hold it", "its_anions": [{"atom": "N", "its_metals_(and_how_many_O_each_has)": "Ga at 1.87 Å (3 O), Ga at 1.89 Å (3 O), Ga at 1.97 Å (4 O)", "Bader_charge_e": -1.17, "spin": 0.79}], "atoms_with_at_least_0.1_of_the_hole's_spin": [{"atom": "N", "its_metals_(and_how_many_O_each_has)": "Ga at 1.87 Å (3 O), Ga at 1.89 Å (3 O), Ga at 1.97 Å (4 O)", "Bader_charge_e": -1.17, "spin": 0.79, "is_the_defect's_own_atom": true}], "from_the_chosen_site_Å": 0.02, "film's_change": {"furthest_move": "O by 0.16 Å"}, "atoms_within_3.5_Å_xyz": "N 0.00 0.00 0.00; Ga 0.03 -1.00 -1.58; Ga -0.98 0.61 1.50; Ga 1.73 0.82 -0.45; O 1.91 -0.74 -1.71; O 0.77 2.19 -1.46; O -1.10 2.41 1.07; O 1.98 1.68 1.28; O 2.42 -0.95 1.33; O 0.14 0.10 2.92; O -0.83 -0.13 -2.91; O -2.66 -0.10 1.67; Ga 1.97 0.29 2.52; O -0.27 -2.83 -1.56; O -1.13 -2.77 1.35; Ga -0.47 3.36 -0.53", "formation_energy_eV": {"r²SCAN": 4.48, "HSE06": 4.57, "DD-PBE0": 4.58, "HISS": 4.65, "HSE06, relaxed": 4.56}}, {"charge": "−1", "starting_structures": "25", "it_is": "a nitride ion", "its_anions": [{"atom": "N", "its_metals_(and_how_many_O_each_has)": "Ga at 1.80 Å (3 O), Ga at 1.81 Å (3 O), Ga at 1.87 Å (4 O)", "Bader_charge_e": -1.64}], "from_the_chosen_site_Å": 0.13, "film's_change": {"furthest_move": "O by 0.20 Å"}, "atoms_within_3.5_Å_xyz": "N 0.00 0.00 0.00; Ga -0.09 -0.91 -1.55; Ga -1.06 0.64 1.32; Ga 1.54 0.92 -0.53; O 1.82 -0.65 -1.85; O 0.01 0.18 2.87; O 0.64 2.33 -1.55; O 1.92 1.76 1.24; O -1.23 2.48 1.03; Ga 1.81 0.33 2.43; O -0.91 -0.08 -2.97; O 2.63 -0.89 1.43; O -2.76 -0.03 1.61; O -0.40 -2.76 -1.62; O -1.29 -2.77 1.33", "its_own_atoms'_wavenumbers_cm⁻¹": [944, 632, 276], "highest_filled_Kohn–Sham_level,_where_it's_over_the_valence_edge_and_lies_at_the_defect,_from_the_conduction_edge_eV": {"r²SCAN": -0.94, "HSE06": -1.92, "DD-PBE0": -3.16, "HISS": -2.76, "HSE06, relaxed": -1.95}, "formation_energy_eV": {"r²SCAN": 3.66, "HSE06": 3.37, "DD-PBE0": 2.86, "HISS": 3.11, "HSE06, relaxed": 3.34}, "of_which_the_images'_correction_in_r²SCAN_eV": 0.13, "to_add_for_a_free_energy_eV": {"against": "1 bar of N₂ and 0.2 bar of O₂", "100 °C": -0.05}}], "between_the_charges'_forms_in_r²SCAN_Å": {"+1 and 0": 0.9, "+1 and −1": 1.0, "0 and −1": 0.1}, "levels_from_the_conduction_edge_eV": {"(+1/−1)": {"r²SCAN": -0.52, "HSE06": -0.78, "DD-PBE0": -1.38, "HISS": -1.33, "HSE06, relaxed": -0.8}, "(+1/0)": {"r²SCAN": -0.21, "HSE06": -0.37, "DD-PBE0": -1.03, "HISS": -1.11, "HSE06, relaxed": -0.38}, "(0/−1)": {"r²SCAN": -0.82, "HSE06": -1.2, "DD-PBE0": -1.72, "HISS": -1.54, "HSE06, relaxed": -1.22}}, "those_levels_over_the_valence_edge_eV": {"(+1/−1)": {"r²SCAN": 1.6, "HSE06": 2.56, "DD-PBE0": 3.28, "HISS": 2.97, "HSE06, relaxed": 2.6}, "(+1/0)": {"r²SCAN": 1.9, "HSE06": 2.98, "DD-PBE0": 3.62, "HISS": 3.19, "HSE06, relaxed": 3.02}, "(0/−1)": {"r²SCAN": 1.29, "HSE06": 2.15, "DD-PBE0": 2.93, "HISS": 2.76, "HSE06, relaxed": 2.18}}, "correlation_energy_U,_the_second_electron's_level_less_the_first's_eV": {"r²SCAN": -0.61, "HSE06": -0.83, "DD-PBE0": -0.69, "HISS": -0.43, "HSE06, relaxed": -0.85}, "stablest_of_these_charges_at_the_conduction_edge,_before_any_hop": {"r²SCAN": "−1", "HSE06": "−1", "DD-PBE0": "−1", "HISS": "−1", "HSE06, relaxed": "−1"}, "those_methods_agree_on_it": true, "notes": ["At charge +1, the film doesn't go back once the defect is undone, but in r²SCAN stays 0.27 eV over where it began."], "note_on_the_runs": "A run of rough relaxations has up to four, with the time of all and the steps of the longest.", "run_times": ["rough r²SCAN relaxations of a search, in our DFT code, 36 runs (174 atoms): 55 to 1,768 s each on 4 vCPUs (AMD EPYC, Intel Xeon).", "relaxations with a learned potential, and not DFT, 2 runs (174 atoms): 8 s each on one shared H100.", "r²SCAN relaxation and single point, in our DFT code, 5 runs (174 atoms): 284 to 388 s each on 8 vCPUs (AMD EPYC, Intel Xeon).", "single points in HSE06, DD-PBE0, HISS, with the search for lower states, in our DFT code, 4 runs (174 atoms): 40 to 82 s each on one H100.", "HSE06 relaxation and single point, in our DFT code, 4 runs (174 atoms): 22 to 54 s each on one H100.", "r²SCAN force constants by finite differences, in our DFT code, 3 runs (174 atoms): 356 to 779 s each on 8 vCPUs (AMD EPYC 9755, Intel Xeon).", "the molecule N₂ in each method, with its modes, in our DFT code (2 atoms): 217 s on 8 vCPUs (AMD EPYC).", "the molecule O₂ in each method, in our DFT code (2 atoms): 44 s on one H200.", "single points in r²SCAN, HSE06, DD-PBE0, HISS, with the search for lower states, in our DFT code (174 atoms): 124 s on one H100.", "single points in HSE06, with the search for lower states, in our DFT code (174 atoms): 39 s on one H100."]}